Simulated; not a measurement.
{"formula": "Pb4SeBr6", "space_group": "Imm2", "property": "effective masses", "method": {"name": "r²SCAN+rVV10 without spin–orbit coupling or phonons, as the bare bands' conductivity masses, averaged over each edge's carriers at 300 K", "program": "The DFT code and BoltzTraP2 26.3.1"}, "notes": ["A carrier's mass is the harmonic mean over directions.", "The distance to the next band is the least at one k-point, among the states within 0.1 eV of the edge.", "Spin–orbit coupling on its heavy atoms can change the masses markedly.", "Coordinates of k are in the reciprocal axes of the conventional cell.", "The remaining notes are on the crystal's structure and ground state.", "Without spin–orbit coupling, the gap in r²SCAN+rVV10 of a halide of Tl or Pb is typically about 10% too narrow.", "With spin–orbit coupling a gap in r²SCAN+rVV10 is usually too narrow, so it needn't be nearer the real one than the gap without."], "caution": "Some of these results are doubtful; see the notes after them.", "values": {"electron_mass_mₑ": 0.38, "electron_masses_by_direction_mₑ": {"along a": 0.26, "along b": 0.41, "along c": 0.6}, "electron_density_of_states_mass_mₑ": 0.61, "effective_density_of_conduction_states_at_300_K_per_cm3": 1.2e+19, "conduction_bottom_at": "zone-boundary point k = (0, 0.5, 0.5)", "distance_to_the_next_conduction_band_eV": 0.34, "hole_mass_mₑ": 5.3, "hole_masses_by_direction_mₑ": {"along b": 4.2, "along a": 5.0, "along c": 7.9}, "hole_density_of_states_mass_mₑ": 6.8, "effective_density_of_valence_states_at_300_K_per_cm3": 4.5e+20, "valence_top_at": "near k = (0.3, 1, 0)", "distance_to_the_next_valence_band_eV": 0.0}, "structure": {"cell": {"a": 4.332, "b": 15.765, "c": 9.859}, "sites": [["Pb", "2a", 0, 0, 0], ["Pb", "2b", 0, 0.5, 0.0315], ["Pb", "4d", 0, 0.2452, 0.7776], ["Se", "2a", 0, 0, 0.7147], ["Br", "4d", 0, 0.1189, 0.2949], ["Br", "4d", 0, 0.3102, 0.078], ["Br", "4d", 0, 0.3629, 0.4687]], "relaxed_in": "r²SCAN+rVV10", "starting_structure": "a calculated one from the Materials Project"}, "ground_state": {"method": "r²SCAN+rVV10", "program": "dft", "energy_above_hull_meV_per_atom": 28, "magnetic_order": "none"}, "notes_on_the_results": {"notes": ["HSE06 puts the valence top near k = (0.2, 1, 0), so the holes' masses may differ from these."], "on_the_method": {"known_error": "We have no test on bands as narrow as its holes', whose masses depend strongly on the functional, and whose real carriers often hop as small polarons."}}, "run_times": {"this_property": ["r²SCAN+rVV10 single point with band energies, 6 runs (11 atoms, 40 k-points): from 13 s (bands at 42 k-points) to 41 s (bands at 320 k-points) on 16 vCPUs (AMD EPYC), summing to 2.8 min.", "r²SCAN+rVV10 single point with band energies (11 atoms, 40 k-points, bands at 1 k-point): 16 s on 4 vCPUs (AMD EPYC).", "BoltzTraP2, band interpolation and Boltzmann transport (11 atoms, 4 bands, 574 irreducible k-points): 24 s on 4 vCPUs (AMD EPYC).", "Together these used 47 vCPU-minutes."]}}